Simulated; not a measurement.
{"formula": "NdTe2", "space_group": "P4/nmm", "property": "the f ion's valence, multiplet and levels, and the gap that they leave", "method": {"name": "the Hubbard-I limit, starting from the crystal as relaxed in r²SCAN+rVV10", "program": "Elk 10.2.4; Quantum ESPRESSO 7.5 for the free ion's tabulated level and orbital", "run_in": "PBEsol", "as_run": ["Hubbard-I limit, from all-electron PBEsol without spin in Elk, with Nd's 4f electrons held in its core. The model omits their mixing with the bands, and their crystal field. The count is changed on every Nd at once, so a dilute one's levels may differ."], "by_quantity": ["band gap: PBEsol with Hubbard-I f levels", "effective moment of the f ion: the free ion's multiplets, at 300 K", "position of the lowest empty 4f level, valence of the f ion: Hubbard-I limit"], "in_general": "All-electron PBEsol holds the f electrons in the core. Half an electron more or fewer gives the energy to gain or lose one. The free ion's multiplets are added, scaled to the lanthanides' measured spectra and ionisation energies (NIST). Mixing, crystal field and relaxation are left out. The loss energy is within 0.4 eV of EuO's and Ce₂O₃'s measured gaps, the gain energy 1 eV under Eu₂O₃'s (arXiv:1203.6771, cond-mat/0503667). Elk gives the crystal's levels, Quantum ESPRESSO the free ion's level and orbital, and TRIQS its multiplets. Our own scripts integrate the orbital's repulsion, add these up and choose the valence.", "caveats": ["The f level, and any gap that it sets, moves by about 0.3 eV with the size of the sphere in which the f electrons are held.", "Our PAW files hold the 4f electrons of Nd in the core, as those of a trivalent ion, so its 4f moments and levels are left out unless a method treats that shell by name."]}, "notes": ["Hubbard-I limit, from all-electron PBEsol without spin in Elk, with Nd's 4f electrons held in its core. The model omits their mixing with the bands, and their crystal field. The count is changed on every Nd at once, so a dilute one's levels may differ."], "values": {"f_ion's_valence_in_the_Hubbard-I_limit": 3, "energy_to_lift_an_f_electron_into_the_empty_bands_in_the_Hubbard-I_limit_in_eV": 6.2, "energy_to_bring_an_electron_from_the_filled_bands_into_the_f_shell_in_the_Hubbard-I_limit_in_eV": 2.2, "gap_in_the_Hubbard-I_limit_where_it_is_zero_or_a_4f_level_sets_it_in_eV": 0, "PBEsol_gap_of_the_bands_other_than_f_at_the_valence_in_the_Hubbard-I_limit_in_eV": 0, "free_f_ion's_effective_moment_at_300_K_in_μB": 3.7}, "structure": {"origin_choice": 2, "cell": {"a": 4.498, "c": 9.087}, "sites": [["Nd", "2c", 0.25, 0.25, 0.2711], ["Te", "2a", 0.75, 0.25, 0], ["Te", "2c", 0.25, 0.25, 0.6305]], "relaxed_in": "r²SCAN+rVV10", "starting_structure": "a calculated one from the Materials Project"}, "notes_on_the_results": {"notes": ["Nd is trivalent here, with three 4f electrons. For each Nd, it would cost 6.2 eV to lift one into the empty bands and 2.2 eV to bring one in from the filled bands.", "With trivalent Nd, the other bands are metallic in PBEsol, and the 4f levels lie those distances below and above the Fermi level.", "Before rounding, the two costs add up to 8.4 eV. Of that, +0.8 eV comes from Hund's rules and spin–orbit coupling. The other 7.6 eV is mostly the screened repulsion U between evenly spread 4f electrons, and partly the Fermi level's shift as the other bands fill or empty.", "The free ion's ground multiplet is ⁴I9/2, with g = 0.73 and a saturated moment of 3.3 μB, and the next lies 236 meV higher. Its effective moment at 300 K is 3.7 μB.", "Leaving the ion in an excited multiplet gives further strong peaks, which cost up to 1.9 eV more in inverse photoemission (for the strongest peak)."]}, "run_times": {"this_calculation": ["Elk, PBEsol all-electron ground state with f electrons in the core, 3 runs (6 atoms): 31 to 44 s each on 16 vCPUs (AMD EPYC), summing to 1.8 min."]}}